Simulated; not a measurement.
{"material": "amorphous Si₂₄S₇₆", "nominal_atomic_percent": {"S": 76.0, "Si": 24.0}, "how_its_cells_were_made": "A learned potential (a NEP) cooled 6 melts of about 100 atoms (starting temperature 1200 K) at 0.7 K/ps, under 0.3 GPa, and another, PET-MAD, annealed them. VASP, in r²SCAN+rVV10 without spin, then relaxed each glass's atoms and volume at 0 K. The melts were cooled under a load, which was chosen to bring six trial glasses near their measured densities. So fast a quench leaves more disorder than a real glass has, and the composition may really crystallise or unmix.", "cell": "Number 3 of 6. One cell's values scatter about the glass's.", "atoms_in_the_cell": {"S": 76, "Si": 24}, "structure": {"method": "A learned potential's quench, last relaxed in r²SCAN+rVV10 by our DFT code.", "cubic_cell_side_angstrom": 14.009, "positions_angstrom": {"S": [[5.64, 7.03, 0.45], [8.5, 9.39, 6.87], [1.26, 2.02, 3.36], [5.23, 10.38, 1.91], [5.14, 13.43, 5.36], [10.5, 2.22, 6.62], [2.58, 4.86, 5.26], [5.69, 2.9, 9.75], [13.62, 6.19, 8.67], [7.95, 4.29, 4.89], [4.23, 10.78, 7.42], [9.9, 11.31, 3.42], [4.19, 4.53, 12.6], [8.4, 11.17, 10.28], [10.12, 3.14, 10.86], [13.8, 10.61, 13.46], [12.08, 3.09, 10.15], [6.87, 6.86, 11.21], [13.37, 12.25, 10.7], [10.35, 0.32, 1.42], [3.2, 1.86, 7.52], [11.86, 2.9, 13.56], [11.94, 10.58, 6.15], [0.17, 7.39, 0.41], [12.06, 13.65, 11.48], [7.32, 1.93, 7.02], [9.28, 12.88, 7.04], [6.32, 11.72, 5.25], [10.1, 13.36, 8.93], [10.16, 8.89, 7.94], [13.07, 10.15, 2.86], [10.98, 6.15, 4.9], [3.0, 1.23, 0.63], [2.26, 8.84, 2.93], [6.73, 4.09, 1.29], [4.42, 12.64, 13.19], [2.63, 5.51, 9.28], [11.84, 6.14, 12.01], [11.7, 12.95, 0.6], [2.31, 13.99, 7.2], [2.94, 4.62, 1.77], [9.27, 4.85, 8.23], [2.89, 7.16, 8.0], [6.2, 1.66, 12.89], [10.9, 12.52, 12.79], [6.13, 0.05, 1.89], [5.3, 6.23, 3.89], [5.14, 13.47, 9.08], [13.42, 3.6, 5.76], [10.11, 4.34, 2.07], [1.01, 4.65, 8.43], [3.08, 9.4, 13.52], [6.19, 6.4, 9.31], [8.59, 13.33, 10.25], [9.22, 7.97, 9.55], [7.43, 12.78, 0.84], [13.89, 5.29, 3.01], [7.62, 5.17, 12.17], [11.2, 3.05, 3.28], [0.63, 4.5, 12.35], [8.59, 0.52, 4.14], [3.08, 1.53, 11.12], [6.77, 9.98, 12.92], [0.75, 11.95, 12.16], [4.69, 2.62, 3.64], [6.59, 10.68, 10.95], [0.93, 7.95, 11.31], [0.37, 7.91, 5.62], [12.19, 13.49, 4.23], [7.85, 7.46, 6.33], [10.22, 2.02, 12.57], [8.33, 7.05, 2.71], [4.86, 10.32, 5.47], [0.32, 9.67, 8.36], [2.06, 11.95, 2.0], [1.23, 11.34, 5.33]], "Si": [[4.78, 2.7, 11.67], [3.03, 2.54, 2.3], [11.9, 11.37, 4.18], [13.95, 9.9, 6.28], [8.96, 0.8, 6.23], [9.34, 5.44, 3.72], [8.77, 3.48, 6.69], [0.92, 3.93, 4.29], [10.24, 13.43, 3.35], [6.0, 5.12, 13.58], [12.3, 4.59, 4.23], [3.14, 10.16, 1.51], [4.25, 1.39, 9.32], [5.89, 11.46, 0.18], [13.89, 6.5, 12.49], [12.57, 4.14, 11.96], [1.1, 10.59, 3.34], [6.52, 6.05, 2.13], [4.95, 0.48, 0.16], [8.08, 6.63, 8.3], [1.03, 8.92, 13.2], [0.82, 7.69, 7.71], [3.94, 4.64, 3.64], [4.19, 12.93, 7.24]]}}, "density": {"method": "The volume that VASP's r²SCAN+rVV10 gave after the learned potential's quench.", "known_error": "It was about 4% under the measured density in 32 chalcogenide glasses and films.", "g_per_cm3": 1.88}, "thermal_conductivity": {"method": "Calculated by the harmonic theory of Allen and Feldman, in r²SCAN+rVV10 without spin, by our plane-wave PAW DFT code. That relaxed the cell's atoms again at its volume, to 0.003 eV/Å, and found its force constants by perturbation theory, at 300 eV and Γ. They were interpolated to 4×4×4 wavevectors, with the long-ranged forces of the Born charges. A mode's diffusivity sums its couplings to the others by the heat flux, and we gave that sum's delta function a Gaussian's standard deviation of 0.77 meV, which is four spacings of the lower half of the modes. The modes have Bose–Einstein statistics, and the structure is frozen at every temperature. Anharmonicity, the long free paths of sound waves, any electrons' heat and a film's interfaces are left out.", "known_error": "It usually reads low, and it failed its check on changes. For about 35 chalcogenide glasses and films at room temperature, it gave a median of about 0.75 of the measured value, and 0.6 to 1.15 for eight in ten. Most bulk selenides read about 0.7, as did Ge₂Sb₂Te₅, the best-measured film, while one laboratory's films and two Te-rich glasses mostly read high. It followed the changes among bulk Ge–Ga–Se glasses, but among like tellurides it did worse than assuming none. Other temperatures are unchecked, and many such glasses soften or crystallise below 600 K.", "at_300_k_w_per_m_k": 0.191, "along_x_y_and_z_at_300_k_w_per_m_k": [0.192, 0.162, 0.218], "by_temperature_w_per_m_k": {"100 K": 0.146, "150 K": 0.165, "200 K": 0.177, "250 K": 0.185, "300 K": 0.191, "400 K": 0.197, "500 K": 0.201, "600 K": 0.203}}, "dielectric_response": {"method": "Perturbation theory in r²SCAN+rVV10 by our DFT code, on one shifted k-point, with the ions' part from the harmonic modes at Γ. One soft mode can dominate that part in a cell.", "known_error": "These weren't checked against measurements, and defect levels in a quenched cell's gap can inflate them. In 99 chalcogenide cells the electronic constant was a median 6% above that of a method in VASP, and the static one 9%.", "electronic_dielectric_constant": 3.79, "static_dielectric_constant": 4.66, "mean_born_charges_e": {"S": -0.74, "Si": 2.36}}, "run_times": ["r²SCAN+rVV10 relaxation, perturbation theory with a field and Allen–Feldman sums in our DFT code (100 atoms): 397 s on 16 vCPUs (AMD EPYC)."]}